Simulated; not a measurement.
{"formula": "KAuPaTe3", "space_group": "Cmcm", "property": "Bader charges", "method": {"name": "r²SCAN+rVV10, with Bader's analysis of the density", "program": "our DFT code", "known_error": "In our tests on over 100 crystals, our DFT code's and VASP's mean charges of an element differed by 0.01 e in the median, and by about 0.3 e at most, in perchlorates, where our DFT code's match a calculation with all the electrons."}, "notes": ["Sites are numbered by element in the order of the structure's list, and are given only where an element's atoms differ by 0.05 e or more.", "A Bader charge is not an oxidation state: in a salt it's usually smaller, and in an alloy it also counts how the atoms share the space.", "Our own script averages the atoms' charges, and gives any maximum of the density on a bond between two like atoms of a non-metal or metalloid to those atoms.", "The values leave out spin–orbit coupling.", "The remaining notes are on the crystal's structure and ground state.", "Few compounds of Pa have been made, so a missing competing phase is likelier than usual.", "A partly filled 5f shell has several states in r²SCAN, and a calculation can end in one that is up to 0.1 eV per atom above the lowest, with another gap and another ranking of the magnetic orders.", "With moments on an open 5f shell, the gap in r²SCAN+rVV10 was typically one to two thirds of HSE06's in our tests, both without spin–orbit coupling, which may narrow them.", "With spin–orbit coupling a gap in r²SCAN+rVV10 is usually too narrow, so it needn't be nearer the real one than the gap without.", "r²SCAN+rVV10 can choose the wrong magnetic order, or give one to a crystal that really has none."], "caution": "The crystal's structure or ground state is in some doubt; see the notes after the results.", "structure": {"cell": {"a": 4.411, "b": 15.417, "c": 11.431}, "sites": [["K", "4c", 0, 0.2431, 0.25], ["Au", "4c", 0, 0.5348, 0.25], ["Pa", "4a", 0, 0, 0], ["Te", "4c", 0, 0.9224, 0.25], ["Te", "8f", 0, 0.3633, 0.5526]], "relaxed_in": "r²SCAN+rVV10", "starting_structure": "a calculated one from the Alexandria database"}, "values": {"mean_charges_e": {"K": 0.81, "Au": -0.43, "Pa": 1.91, "Te": -0.76}, "charges_of_unlike_sites_e": {"Te1": -0.66, "Te2": -0.81}, "mean_basin_volumes_Å3": {"K": 21.8, "Au": 26.2, "Pa": 22.7, "Te": 41.2}}, "ground_state": {"method": "r²SCAN+rVV10", "program": "our DFT code", "energy_above_hull_meV_per_atom": 0, "magnetic_order": "antiferromagnetic"}, "notes_on_the_results": {"notes": ["The remaining notes are on the crystal's structure and ground state.", "The ground state's moments on protactinium are the spins alone, without the orbital moments that spin–orbit coupling brings. The real moments on protactinium, and their order, may be quite different, or they may vanish.", "The ground state's band edges weren't searched for again with spin–orbit coupling, so its gap with that may be too wide."]}, "run_times": {"this_property": ["Our DFT code, r²SCAN+rVV10 single point with Bader charges (24 atoms, 60 k-points, spin-polarised): 12 min on 16 vCPUs (AMD EPYC)."]}}